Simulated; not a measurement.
{"material": "amorphous SiO₂/largely crystalline HfO₂ with an oxide layer of Li, at 10.9×10¹⁴ cations/cm²", "family": "thinner and thicker dipole layers between amorphous silica and largely crystalline hafnia", "design": {"dopant": "Li", "codopant": null, "share": 50, "cations": 12}, "added_cations_1e14_per_cm2": {"Li": 10.88}, "method": "Learned potentials made this structure. NEP89 quenched the two films, and PET-MAD relaxed them, and then, with every mass set to 25 u, melted the middle of the stack at 5000 K, held it at 3200 K for 4.5 ps, cooled it to 1400 K in 9 ps and then to 100 K, and relaxed it. r²SCAN at 500 eV (PAW, Γ point, dipole correction) then relaxed it for up to 12 steps, towards 0.12 eV/Å. Atoms tagged 0 stayed where the potentials put them, and those tagged 2 moved as one body. The undoped stacks' and crystalline oxides' values were calculated beforehand in the DFT code, with the same PAW files. A threshold shift is the vacuum step of a blank, which is the same stack with a layer of HfO₂, less this stack's. The blank's layer has as many cations as this one. What HSE06 adds to the blank is taken from a blank with eight. No cell was tested for whether bonds still join the silica to the hafnia.", "check_against_measurements": "At this dose the method failed its check. With La, Al and Y, mean shifts from the blank were 0.37 V off, where predicting no shift gives 0.29, though the three came out in the measured order. From the stack with no layer, which wasn't the check's zero, they were 0.20 V off. The measured values were interpolated or scaled from other doses, and the other elements and quantities are unchecked at this one. No measured shift was compared for Li.", "limits": "There is no silicon channel, gate metal or fixed charge, and the layer was put at the interface by hand. The potentials have no explicit long-range electrostatics. PET-MAD's energies favour large dipoles more than r²SCAN's do, so it probably exaggerates differences between layers. The slab's free faces can set its gap. The melt's height is fixed by an assumed volume for each oxide, which the added thickness mostly repeats.", "note": "This is one small glass. Its step scatters from glass to glass by 0.6 to 1.2 V, depending on the layer, so only the mean of many is a prediction. A state's shares are as the DFT code divides it among the atoms, and another division would give other shares.", "zero_of_the_shifts": "The blank only adds HfO₂ to HfO₂, which should shift nothing, yet its vacuum step lies 0.41 ± 0.05 V from that of the stack with no layer, for an unknown cause. So the zero of these shifts is unsure by about that much, and those from the blank were mostly more negative than the measured ones.", "threshold_shift_of_all_cells_V": {"mean": -1.073, "standard_error": 0.085, "cells": 125, "mean_from_the_stack_with_no_layer": -0.671}, "r2SCAN": {"vacuum_step_hafnia_less_silica_eV": -0.748, "slab_gap_eV": 4.573, "highest_filled_state_shares": {"O": 0.95, "Si": 0.0, "Hf": 0.05, "Li": 0.0}, "lowest_empty_state_shares": {"O": 0.39, "Si": 0.0, "Hf": 0.61, "Li": 0.0}, "threshold_shift_V": -0.488, "largest_force_left_eV_per_angstrom": 0.119, "dopants": {"Li": {"effective_coordination_number": 2.91, "oxygen_bond_angstrom": 1.922, "share_of_its_oxygens_on_Si": 0.63, "share_of_its_oxygens_on_Hf": 0.48}}, "Si_O_Si_bridges": 43, "oxygens_on_one_Si": 10, "O_O_bonds": 0}, "structure_from_the_learned_potentials": {"cell_angstrom": [10.5, 10.5, 28.0], "elements": "O Si O O Si Si O O O O O Si O Si O Si O O Si O O O O Si Si O Si O Si O Si O O O Si Si O O Si O O O Si O Si O Si Si Si O O O Si Si O O O Si O O O O O O O Si O O O O O O O O O Hf Hf O O O O O O O O Hf O O O O O O O Hf O O O O O O Hf Hf O O O O Hf O Hf Hf O O O Hf Hf O O O O Hf O O O Hf O Hf O O O Hf Hf Hf O Hf O Hf O Hf Hf Hf Hf O O Hf Li Li O O O Li Li Li O Li Li Li Li Li O O Li Li", "tags": "100000110010011000101101101111001010101110010001001100001110001000001010212211122222122112221212211112211111122111121221112122222222221111221111111111111111111111", "positions_angstrom": [[8.352, 9.398, 9.775], [5.124, 1.172, 6.38], [5.323, 3.706, 8.718], [8.865, 1.651, 6.083], [7.66, 2.62, 6.602], [10.136, 1.412, 7.053], [9.838, 2.412, 13.186], [3.924, 0.517, 10.463], [8.237, 4.099, 6.35], [4.528, 6.225, 8.724], [10.293, 10.196, 12.398], [8.641, 9.618, 8.21], [7.549, 8.554, 5.359], [1.935, 8.035, 13.91], [1.705, 5.733, 11.436], [0.167, 6.698, 8.744], [8.772, 8.165, 7.508], [3.753, 8.69, 9.185], [2.994, 10.059, 9.581], [9.89, 0.076, 7.932], [9.785, 1.569, 10.591], [2.501, 3.68, 12.607], [0.75, 8.021, 7.948], [0.334, 6.486, 11.728], [1.448, 10.097, 12.074], [2.434, 0.303, 8.244], [7.189, 8.765, 10.764], [7.842, 7.955, 11.952], [2.158, 4.187, 11.131], [3.399, 4.298, 10.123], [5.025, 7.752, 8.769], [9.002, 6.321, 5.54], [6.134, 1.853, 10.454], [10.246, 2.674, 8.082], [10.324, 1.358, 12.105], [6.013, 2.256, 8.915], [2.394, 9.513, 13.256], [3.163, 4.462, 7.321], [10.066, 2.949, 9.724], [8.984, 4.015, 10.187], [6.197, 9.91, 11.31], [3.552, 1.296, 6.0], [1.809, 5.321, 7.019], [3.074, 6.955, 13.987], [9.44, 5.14, 6.568], [1.423, 5.681, 8.572], [2.34, 0.419, 6.634], [9.679, 5.818, 14.323], [8.935, 7.883, 5.9], [7.305, 10.165, 7.486], [0.754, 7.729, 12.694], [8.538, 4.788, 14.862], [4.047, 4.688, 8.713], [1.264, 8.144, 6.399], [5.156, 1.198, 8.018], [0.493, 4.634, 6.298], [6.269, 7.769, 9.809], [5.292, 0.757, 11.382], [1.77, 9.59, 10.577], [9.471, 5.82, 8.046], [0.996, 1.225, 6.229], [10.416, 8.448, 5.495], [9.09, 7.307, 14.377], [2.024, 6.709, 6.152], [6.22, 2.295, 5.89], [6.49, 9.203, 6.437], [7.465, 2.416, 8.206], [5.609, 8.139, 7.293], [10.22, 6.949, 10.279], [2.268, 9.375, 6.112], [1.02, 3.394, 10.315], [5.518, 10.246, 5.703], [4.292, 5.095, 22.591], [5.033, 5.176, 18.906], [6.776, 10.344, 20.824], [8.251, 3.345, 22.211], [9.065, 6.714, 18.503], [5.474, 8.631, 19.016], [10.384, 6.951, 17.043], [1.527, 3.341, 20.825], [4.294, 8.593, 22.588], [6.774, 3.346, 20.828], [9.499, 3.353, 20.623], [4.295, 1.594, 22.588], [2.866, 4.069, 17.153], [5.662, 5.095, 21.118], [4.252, 10.346, 20.631], [5.563, 3.161, 16.956], [0.19, 3.229, 16.876], [1.527, 6.841, 20.827], [1.852, 1.589, 22.638], [9.546, 1.596, 22.577], [8.13, 1.529, 18.835], [0.413, 5.092, 21.11], [0.145, 10.287, 16.978], [7.106, 8.596, 22.639], [1.851, 5.089, 22.64], [0.165, 1.556, 18.937], [2.441, 6.665, 17.387], [5.425, 1.586, 18.997], [1.444, 1.444, 17.02], [0.416, 8.59, 21.108], [4.248, 6.847, 20.633], [2.025, 1.782, 15.211], [7.583, 6.84, 16.914], [0.629, 5.343, 14.938], [6.758, 1.472, 17.385], [2.937, 1.669, 18.428], [6.644, 8.642, 17.347], [0.417, 1.591, 21.107], [7.107, 1.594, 22.638], [5.42, 10.406, 17.004], [8.147, 8.536, 18.766], [9.324, 10.286, 18.517], [4.216, 3.332, 18.464], [1.852, 8.592, 22.639], [2.683, 10.184, 16.864], [6.776, 6.844, 20.829], [1.529, 10.342, 20.822], [1.136, 5.139, 16.981], [7.916, 10.261, 16.904], [4.996, 7.57, 16.779], [9.545, 5.097, 22.584], [9.34, 3.203, 18.444], [9.547, 8.593, 22.579], [8.252, 6.843, 22.212], [4.247, 3.35, 20.633], [9.499, 6.845, 20.623], [7.105, 5.094, 22.641], [2.997, 3.34, 22.217], [8.253, 10.343, 22.209], [5.664, 1.594, 21.117], [9.502, 10.345, 20.623], [2.999, 10.34, 22.214], [0.19, 8.653, 18.997], [7.104, 4.836, 16.379], [2.928, 8.668, 18.838], [4.129, 7.007, 18.465], [2.999, 6.84, 22.217], [5.665, 8.595, 21.116], [4.004, 10.388, 18.461], [8.126, 4.876, 18.373], [0.187, 5.032, 18.857], [1.461, 8.557, 17.377], [4.45, 6.669, 15.228], [9.002, 3.853, 12.098], [1.213, 8.404, 15.282], [9.83, 5.549, 12.631], [1.52, 1.247, 12.132], [9.35, 3.011, 15.188], [3.005, 0.199, 14.924], [9.835, 8.304, 15.668], [5.615, 5.217, 15.24], [2.383, 5.326, 13.521], [8.092, 5.359, 9.454], [3.273, 2.011, 12.659], [7.433, 7.054, 13.458], [9.328, 8.589, 12.896], [8.074, 2.886, 16.639], [4.863, 1.223, 12.809], [1.294, 2.743, 13.824], [4.381, 3.852, 15.62]]}, "structure_after_r2SCAN": {"cell_angstrom": [10.5, 10.5, 28.0], "elements": "O Si O O Si Si O O O O O Si O Si O Si O O Si O O O O Si Si O Si O Si O Si O O O Si Si O O Si O O O Si O Si O Si Si Si O O O Si Si O O O Si O O O O O O O Si O O O O O O O O O Hf Hf O O O O O O O O Hf O O O O O O O Hf O O O O O O Hf Hf O O O O Hf O Hf Hf O O O Hf Hf O O O O Hf O O O Hf O Hf O O O Hf Hf Hf O Hf O Hf O Hf Hf Hf Hf O O Hf Li Li O O O Li Li Li O Li Li Li Li Li O O Li Li", "tags": "100000110010011000101101101111001010101110010001001100001110001000001010212211122222122112221212211112211111122111121221112122222222221111221111111111111111111111", "positions_angstrom": [[8.331, 9.425, 9.777], [5.124, 1.172, 6.38], [5.323, 3.706, 8.718], [8.865, 1.651, 6.083], [7.66, 2.62, 6.602], [10.136, 1.412, 7.053], [9.835, 2.476, 13.117], [3.89, 0.493, 10.47], [8.237, 4.099, 6.35], [4.528, 6.225, 8.724], [10.272, 10.245, 12.367], [8.641, 9.618, 8.21], [7.549, 8.554, 5.359], [1.982, 8.075, 13.691], [1.679, 5.746, 11.337], [0.167, 6.698, 8.744], [8.772, 8.165, 7.508], [3.753, 8.69, 9.185], [2.975, 10.046, 9.568], [9.89, 0.076, 7.932], [9.698, 1.603, 10.553], [2.471, 3.72, 12.584], [0.75, 8.021, 7.948], [0.326, 6.514, 11.637], [1.416, 10.152, 11.978], [2.434, 0.303, 8.244], [7.154, 8.804, 10.757], [7.796, 7.957, 11.923], [2.131, 4.183, 11.096], [3.379, 4.271, 10.101], [5.025, 7.752, 8.769], [9.002, 6.321, 5.54], [6.08, 1.864, 10.463], [10.246, 2.674, 8.082], [10.302, 1.401, 12.043], [6.013, 2.256, 8.915], [2.428, 9.57, 13.104], [3.163, 4.462, 7.321], [10.018, 2.982, 9.703], [8.95, 4.067, 10.15], [6.173, 9.946, 11.328], [3.552, 1.296, 6.0], [1.809, 5.321, 7.019], [3.125, 7.003, 13.706], [9.44, 5.14, 6.568], [1.423, 5.681, 8.572], [2.34, 0.419, 6.634], [9.682, 5.89, 14.173], [8.935, 7.883, 5.9], [7.305, 10.165, 7.486], [0.762, 7.789, 12.535], [8.553, 4.841, 14.675], [4.047, 4.688, 8.713], [1.264, 8.144, 6.399], [5.156, 1.198, 8.018], [0.493, 4.634, 6.298], [6.259, 7.803, 9.801], [5.232, 0.775, 11.392], [1.7, 9.592, 10.493], [9.471, 5.82, 8.046], [0.996, 1.225, 6.229], [10.416, 8.448, 5.495], [9.099, 7.375, 14.243], [2.024, 6.709, 6.152], [6.22, 2.295, 5.89], [6.49, 9.203, 6.437], [7.465, 2.416, 8.206], [5.609, 8.139, 7.293], [10.144, 6.98, 10.232], [2.268, 9.375, 6.112], [0.974, 3.406, 10.299], [5.518, 10.246, 5.703], [4.271, 5.085, 22.227], [5.057, 5.166, 18.526], [6.756, 10.334, 20.459], [8.23, 3.334, 21.846], [9.01, 6.696, 18.164], [5.478, 8.629, 18.647], [10.358, 6.916, 16.752], [1.506, 3.331, 20.46], [4.273, 8.583, 22.224], [6.753, 3.335, 20.464], [9.478, 3.342, 20.259], [4.274, 1.584, 22.224], [2.872, 4.08, 16.817], [5.641, 5.085, 20.754], [4.231, 10.336, 20.267], [5.541, 3.148, 16.585], [0.199, 3.198, 16.488], [1.506, 6.83, 20.463], [1.831, 1.579, 22.274], [9.526, 1.586, 22.212], [8.113, 1.51, 18.48], [0.392, 5.081, 20.746], [0.127, 10.273, 16.593], [7.085, 8.585, 22.275], [1.83, 5.078, 22.276], [0.161, 1.536, 18.563], [2.424, 6.64, 17.123], [5.415, 1.571, 18.627], [1.467, 1.411, 16.643], [0.395, 8.58, 20.743], [4.227, 6.836, 20.268], [2.209, 1.798, 14.886], [7.508, 6.8, 16.63], [0.666, 5.37, 14.672], [6.75, 1.456, 17.02], [2.929, 1.664, 18.061], [6.636, 8.644, 16.98], [0.396, 1.58, 20.743], [7.086, 1.583, 22.274], [5.39, 10.407, 16.618], [8.132, 8.543, 18.393], [9.317, 10.284, 18.149], [4.209, 3.323, 18.099], [1.831, 8.582, 22.274], [2.676, 10.161, 16.541], [6.755, 6.834, 20.464], [1.508, 10.331, 20.458], [1.133, 5.124, 16.703], [7.906, 10.259, 16.531], [4.969, 7.589, 16.408], [9.524, 5.086, 22.22], [9.337, 3.172, 18.083], [9.526, 8.582, 22.215], [8.232, 6.832, 21.847], [4.226, 3.339, 20.269], [9.478, 6.835, 20.258], [7.084, 5.084, 22.277], [2.976, 3.33, 21.853], [8.232, 10.332, 21.844], [5.643, 1.583, 20.752], [9.482, 10.334, 20.258], [2.978, 10.33, 21.85], [0.172, 8.674, 18.652], [7.046, 4.805, 16.102], [2.944, 8.658, 18.514], [4.144, 7.0, 18.106], [2.978, 6.83, 21.853], [5.644, 8.584, 20.752], [4.004, 10.381, 18.11], [8.117, 4.837, 18.059], [0.174, 4.975, 18.526], [1.472, 8.528, 17.094], [4.529, 6.687, 14.847], [8.932, 3.899, 12.057], [1.228, 8.353, 15.052], [9.785, 5.607, 12.496], [1.48, 1.292, 11.99], [9.28, 3.021, 14.908], [3.345, 0.24, 14.71], [9.86, 8.524, 15.411], [5.651, 5.226, 14.86], [2.346, 5.383, 13.423], [8.214, 5.6, 9.611], [3.153, 2.024, 12.964], [7.394, 7.016, 13.422], [9.302, 8.622, 12.777], [8.054, 2.872, 16.313], [4.787, 1.222, 12.831], [1.185, 2.968, 13.813], [4.39, 3.849, 15.215]]}, "run_times": ["melt and quench of 2 cells with the learned potential PET-MAD, 64 runs (162 atoms): 2,382 to 5,534 s each on 4 vCPUs (AMD EPYC, Intel Xeon).", "r²SCAN relaxation, 125 runs (162 atoms): 84 to 815 s each on 16 vCPUs (AMD EPYC, Intel Xeon).", "HSE06 single point, 4 runs (162 atoms): 413 to 590 s each on 16 vCPUs (AMD EPYC)."]}